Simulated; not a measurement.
{"formula": "GaAlSe2", "space_group": "C2/c", "property": "electric field gradients and quadrupole couplings", "method": {"name": "r²SCAN+rVV10", "program": "dft", "known_error": "In our tests on 74 crystals, 83 quadrupole couplings of various elements lay typically 10% from the measured ones, and within 25% four times in five, though small ones can be far off."}, "notes": ["The gradients are for atoms at rest. Vzz is the tensor's principal value of largest size. A coupling is the size of eQVzz/h, for the isotope's tabulated quadrupole moment Q (Stone, IAEA, INDC(NDS)-0833, 2021). A site's number counts its element's sites in the structure's order.", "The remaining notes are on the crystal's structure and ground state.", "The gap in r²SCAN+rVV10 is typically 20 to 30% too narrow, by our tests."], "caution": "Some of these results are doubtful; see the notes after them.", "values": {"sites": {"Ga1": {"Vzz_1e21_V_per_m2": -2.66, "asymmetry": 0.44, "isotope": "69Ga", "quadrupole_coupling_size_MHz": 11.0, "highest_NQR_line_MHz": 5.67}, "Ga2": {"Vzz_1e21_V_per_m2": -2.41, "asymmetry": 0.41, "isotope": "69Ga", "quadrupole_coupling_size_MHz": 9.97, "highest_NQR_line_MHz": 5.12}, "Al1": {"Vzz_1e21_V_per_m2": 0.59, "asymmetry": 0.62, "Vzz_axis": "at 54° to its shortest bond (to Se)", "isotope": "27Al", "quadrupole_coupling_size_MHz": 2.1, "highest_NQR_line_MHz": 0.592}, "Al2": {"Vzz_1e21_V_per_m2": -0.56, "asymmetry": 0.91, "Vzz_axis": "at 38° to its shortest bond (to Se)", "isotope": "27Al", "quadrupole_coupling_size_MHz": 1.99, "highest_NQR_line_MHz": 0.533}, "Se1": {"Vzz_1e21_V_per_m2": -15.0, "asymmetry": 0.42}, "Se2": {"Vzz_1e21_V_per_m2": 6.22, "asymmetry": 0.03}, "Se3": {"Vzz_1e21_V_per_m2": -11.3, "asymmetry": 0.48}, "Se4": {"Vzz_1e21_V_per_m2": 9.29, "asymmetry": 0.98}, "Se5": {"Vzz_1e21_V_per_m2": 8.12, "asymmetry": 0.96}}}, "structure": {"cell": {"a": 10.681, "b": 10.693, "c": 14.948, "beta": 99.12}, "sites": [["Ga", "8f", 0.0751, 0.2289, 0.3883], ["Ga", "8f", 0.2343, 0.1078, 0.8805], ["Al", "8f", 0.1012, 0.1918, 0.6594], ["Al", "8f", 0.1445, 0.4405, 0.8428], ["Se", "4e", 0, 0.4284, 0.25], ["Se", "4e", 0, 0.9497, 0.25], ["Se", "8f", 0.0569, 0.3013, 0.9422], ["Se", "8f", 0.2222, 0.0828, 0.5617], ["Se", "8f", 0.2411, 0.1884, 0.246]], "relaxed_in": "r²SCAN+rVV10", "starting_structure": "a calculated one from the Alexandria database"}, "ground_state": {"method": "r²SCAN+rVV10", "program": "dft", "energy_above_hull_meV_per_atom": 147, "magnetic_order": "none"}, "notes_on_the_results": {"notes": ["By Löwdin's projections, Al1's p orbital along the axis of Vzz holds 0.54 electrons, and the two across it 0.56 each on average; Al2's p orbital along the axis of Vzz holds 0.57 electrons, and the two across it 0.55 each on average. These counts move charge from anions to cations, so they compare only between sites with like neighbours, and to about 0.03 electron. In our tests an imbalance of under 0.2 electron followed the gradient poorly.", "Where the asymmetry is near 1, Vzz's sign and axis say little.", "The remaining notes are on the crystal's structure and ground state.", "Another structure of this formula, one built by analogy with a form of TlAlSe₂, in space group I4/mcm, lies 25 meV per atom below the crystal."]}, "run_times": {"this_property": ["r²SCAN+rVV10 single point with electric field gradients (32 atoms, 48 k-points): 41 s on 16 vCPUs (Intel Xeon).", "r²SCAN+rVV10 single point (32 atoms, 48 k-points): 58 s on 16 vCPUs (Intel Xeon).", "Together these used 26 vCPU-minutes."]}}